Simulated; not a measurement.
{"title": "A matched pair for the selective deposition of HfO₂: Hf(MeCp)₂Me(OMe), with hexyne as the inhibitor, on Ru(0001) and on HfO₂", "precursor": "Hf(MeCp)₂Me(OMe) [methoxo(methyl)bis(methylcyclopentadienyl)hafnium]", "inhibitor": "hexyne [3-hexyne]", "co-reactant": "H₂O [water]", "series": ["Selective deposition: each precursor, after hexyne [3-hexyne], on two surfaces. The first is bare Ru(0001), and the second is amorphous HfO₂ with 6.7 OH per nm²", "Selective deposition: Hf(MeCp)₂Me(OMe) [methoxo(methyl)bis(methylcyclopentadienyl)hafnium], after each inhibitor, on two surfaces. The first is bare Ru(0001), and the second is amorphous HfO₂ with 6.7 OH per nm²"], "method": "Plane-wave PAW DFT, on periodic slabs. Learned potentials quenched any glass and proposed the poses and paths, and r²SCAN+rVV10 refined the lowest, so it gives the structures, bond lengths and charges. The other functionals' energies are single points on those structures, with hybrids only where the slab has a gap. A lower pose or path may exist, and only a few sorts of first reaction were searched. On a layer those were up to three sorts at what is left of the surface, and one attack on the inhibitor.", "known_errors": "Such calculations failed our test of whether they predict a measured selectivity. A kinetic rule, which we fixed beforehand, turned their energies into a call of growth on one surface, on the other, or with no selectivity. It was right for 22 of 50 published cases (44%), where always saying “no selectivity” is right for 25. Of the 25 selective cases it got 6 and had 3 backwards, and it called 9 of the other 25 selective. Where all the functionals agreed it was right for 19 of 38. On 24 further cases it got 11, as does that same guess. This tests the slabs, the energies and that rule together, and says nothing of any one energy's accuracy. The simpler comparisons of rates that are given here weren't tested themselves, and neither they nor the methods' agreement should be read as a forecast of whether or where a film grows. Each surface is one small, ideal patch, which is taken to stay as it is. A rate is that of the most reactive site that was found, however scarce, so a face with few such sites can seem as reactive as one with many. Steps, grain boundaries, dirt, later reactions, the precursor's decomposition in the gas and the growth of nuclei are left out, so a ratio of first steps' rates isn't a film's selectivity. This method's transition states missed our check against measurements: r²SCAN+rVV10 put 18 of 19, mostly of small molecules on silicon and metals, lower against the gas than experiments do, and was off by 0.38 eV on average (76% of their mean size, or 3.7 decades in a rate at 250 °C), and rev-vdW-DF2 by 0.30 eV (59%). A second check judged r²SCAN+rVV10's mean errors by pass marks that we fixed beforehand. Its measurements are mostly of small molecules, and its desorptions mostly of weakly bound ones, near 200 K. The 55 free-energy barriers to desorption from metals were 22% off, mostly too high, which passes, but is no better than guessing one value for all (rev-vdW-DF2 was 30% off, mostly too low, and misses). Without Au and Ag r²SCAN+rVV10's error is 32%, which would miss. The 31 on bare oxides and graphite were 18% off, which passes (rev-vdW-DF2 was 29% off, and misses). The 20 prefactors of desorption were 1.5 decades off, mostly too high, which only just passes, but is no better than guessing one value for all. The 16 free-energy barriers to a first reaction on metals were 26% off, mostly too low, which misses (rev-vdW-DF2 was 26% off, mostly too low, and misses). The 14 free-energy barriers to a layer's decomposition on metals were 51% off, mostly too high, which misses, and is no better than guessing one value for all (rev-vdW-DF2 was 50% off, and misses). The worst was four times too high, in a perfect layer that left its fragments no free site, and 3 more layers gave no value. The 10 chances that a precursor reacts at a collision were 4.2 decades off, too high in 8, which misses, and is no better than guessing one value for all (rev-vdW-DF2 was 4.0 decades off, too high in 8, and misses). About half of those references are our estimates from the dose that saturates a face, whereas the calculation is for its best site. The 12 chances that H₂ or CH₄ reacts at a collision with a metal were 1.6 decades off, too high in 12, which passes (rev-vdW-DF2 was 1.0 decades off, too high in 10, and passes). The 43 full layers' densities were 27% off, which misses. On metals the outcome was right for 42 of 43 molecules that react on heating, and 18 of 27 that leave whole, which misses. Another 5 of its slowest cases hadn't ended. No rate was checked for a precursor of Mo, Ru or Hf, on a native oxide, or for any precursor on a layer.", "definitions": "Energies are electronic ones, in eV, with no zero-point term. A binding energy, a top and a reaction energy count from the surface and the molecule apart, and are negative where they lie lower. A reaction's top is its highest saddle, or what stands in for one, and its products may lie higher still. Its barrier is that top above the whole molecule's bound state, as it's given. No barrier was searched between that state and the gas or a path's start, so the desorption barrier is taken as the binding's size. A reaction's values are those of the site where its path was followed, and its product may lie lower at another. A table of the fastest reaction's rates takes each method's own fastest at each temperature. But on a layer each reaction's way in from the gas was followed too, and gives the top where it's the harder step. A layer's loss counts from the intact layer, with any co-reactant apart. It's that of one of the better-held molecules, so a weaker one may go sooner, and the last ones later. A method that has no value for it is given r²SCAN+rVV10's in the fates. Those and the uptakes are a freshly dosed layer's, before any co-reactant. A star marks what is bound to the surface, and ·H a molecule or ligand that has taken up a hydrogen.", "rates": {"about": "Rates are by transition-state theory, from each named method's energies on r²SCAN+rVV10's structures, with a value for each temperature. The spread is the range of the methods' logarithms. rev-vdW-DF2 and optB88-vdW are close kin, so their agreement shows little. Gases are ideal, with their translation, rigid rotation, symmetry number and spin. Calculated vibrations are r²SCAN+rVV10's harmonic ones, of the whole molecule and of the surface's light atoms that it engages. A small imaginary one counts as real, and any under 50 cm⁻¹ is raised to that. Estimated vibrations come from a rule of ours, which turns a gas's rigid motions into soft vibrations and is fitted to calculated ones, so their prefactors are only typical ones. On 919 calculated states, most of them outside that fit, it misses the free energy's thermal part by 12% on average (about 13-fold in a rate at 280 °C), and by far more with bulky ligands, so it's shifted to match a like calculated state where there is one. For a bulky precursor that is bonded or reacting on an insulator's layer, that shift instead comes from fits of ours to how tightly its structure is held, made on about 4,000 calculated states. With each face left out in turn, they miss those states' thermal part by 5% on average (about threefold in a rate at 250 °C). They're less sure in the most crowded states, and at a top that is no saddle. On a conductor's layer the same fits are used, and are less sure, since they were made on insulators. They're corrected there by half of their mean miss on the clean face, for that precursor or else for others. Every site is taken to cover 0.2 nm², to match the calculated one, to ignore its neighbours and to trap each molecule that strikes it while it's empty. Desorption follows from that by detailed balance. “At once” marks a constant over kT/h, about 10¹³ s⁻¹, where this theory fails and no spread is given. A reaction's rate is how fast an unreacted site is converted for good, if that were its only reaction. A product can fall back until its by-product leaves, or until a further step uses it up, which is assumed to take a second. Only the time that a site spends unreacted is counted, so a rate can exceed that step's. A layer's group that leaves as a molecule counts as lost only once it's in the gas. An H atom that splits off an arriving molecule on a metal is assumed not to return. The rate includes the wait for a molecule, so it can't exceed the collisions, and methods that all reach that limit may still differ on the barrier. Tunnelling, other conformers and a weakly bound molecule's free gliding are left out, so the spread isn't the whole error. These are single steps on an ideal face, and not rates of growth.", "celsius": [150, 250, 350], "pressures_Pa": {"precursor": 10, "inhibitor": 100, "co-reactant": 100}}, "surfaces": {"Ru(0001)": {"is": "bare Ru(0001)", "work_function_eV": {"r²SCAN+rVV10": 5.15}}, "HfO₂": {"is": "amorphous HfO₂ with 6.7 OH per nm²", "note": "This is one patch of 1.2 nm² of one glass, whose sites differ from each other and from other patches'.", "slab's_band_edges_from_the_vacuum_eV": {"r²SCAN+rVV10": {"highest_filled": -5.69, "lowest_empty": -1.4}, "HSE06-D3(BJ)": {"highest_filled": -6.39, "lowest_empty": -1.07}}}}, "precursor_on_the_clean_surfaces": {"Ru(0001)": {"cell": "1.01 nm², 64 atoms before the gas, 3×3 k-points and 540 eV", "doubts": ["Some of these results are doubtful; see the notes after them."], "whole_molecule": {"held_by": "2 bonds between its Hf and the face's Ru, 4 bonds between its C and the face's Ru, 1 bond between its H and the face's Ru and 1 bond between its O and the face's Ru", "shortest_distances_Å": {"its Hf to the face's Ru": 2.86, "its C to the face's Ru": 2.14, "its H to the face's Ru": 1.84}, "its_most_stretched_bond": "Hf–C, by 27%", "bader_charge_of_the_bound_molecule_e": -0.1, "binding_energy_eV": {"r²SCAN+rVV10": -2.46, "rev-vdW-DF2": -1.85, "optB88-vdW": -1.74, "spread": "0.72 eV (29%)"}, "vibrations": "calculated", "desorption": {"log10_prefactor_per_second_at_250_C": 21.5, "log10_rate_constant_per_second": {"r²SCAN+rVV10": [-8.8, -3.0, 1.0], "rev-vdW-DF2": [-1.5, 2.9, 5.9], "optB88-vdW": [-0.1, 4.0, 6.8], "spread": [8.7, 7.0, 5.8]}}}, "fastest_reaction_by_r²SCAN+rVV10_at_250_C": {"equation": "Hf(MeCp)₂Me(OMe) → C₁₄H₁₉HfO* + H*, by C–H scission", "doubts": ["Some of these results are doubtful; see the notes after them."], "sort": "scission of one of its C–H bonds", "lengths_at_its_top_Å": {"C–H, parting": 1.51}, "bader_charge_of_the_gas's_atoms_at_its_end_e": -0.52, "reaction_energy_eV": {"r²SCAN+rVV10": -3.2, "rev-vdW-DF2": -2.58, "optB88-vdW": -2.44, "spread": "0.76 eV (24%)"}, "vibrations": "calculated", "log10_prefactor_per_second_at_250_C": 13.2, "notes_on_the_results": {"doubts": ["On its path the molecule comes near its periodic image, so the values include that contact."]}}, "other_reactions": [{"equation": "Hf(MeCp)₂Me(OMe) → Hf(MeCp)₂(OMe)* + Me*", "no_result": "DFT followed it, but its top, its product or its rate was unsound, so its values are left out. As calculated it wasn't clearly faster than those that are given, though it might be."}], "notes_on_the_results": {"doubts": ["The bound molecule comes within 2.8 Å of its periodic image, so its energy includes that contact.", "The bound molecule has a bond far longer than in the gas (Hf–C, by 27%), so it's only loosely called whole."]}}}, "inhibitor_on_the_clean_surfaces": {"Ru(0001)": {"cell": "1.01 nm², 64 atoms before the gas, 3×3 k-points and 510 eV", "whole_molecule": {"held_by": "6 bonds between its C and the face's Ru", "shortest_distances_Å": {"its C to the face's Ru": 2.1}, "its_most_stretched_bond": "C–C, by 18%", "bader_charge_of_the_bound_molecule_e": -0.62, "binding_energy_eV": {"r²SCAN+rVV10": -3.57, "rev-vdW-DF2": -3.21, "optB88-vdW": -3.04, "spread": "0.53 eV (15%)"}, "vibrations": "calculated", "desorption": {"log10_prefactor_per_second_at_250_C": 18.8, "log10_rate_constant_per_second": {"r²SCAN+rVV10": [-23.7, -15.5, -10.0], "rev-vdW-DF2": [-19.3, -12.0, -7.1], "optB88-vdW": [-17.3, -10.4, -5.7], "spread": [6.4, 5.1, 4.3]}}}, "fastest_reaction_by_r²SCAN+rVV10_at_250_C": {"equation": "hexyne → C₆H₉* + H*, by C–H scission", "doubts": ["Some of these results are doubtful; see the notes after them."], "sort": "scission of one of its C–H bonds", "lengths_at_its_top_Å": {"C–H, parting": 1.59}, "bader_charge_of_the_gas's_atoms_at_its_end_e": -0.98, "barrier_eV": {"r²SCAN+rVV10": 0.36, "rev-vdW-DF2": 0.35, "optB88-vdW": 0.42, "spread": "0.07 eV (19%)"}, "top_eV": {"r²SCAN+rVV10": -3.21, "rev-vdW-DF2": -2.86, "optB88-vdW": -2.62, "spread": "0.59 eV (18%)"}, "reaction_energy_eV": {"r²SCAN+rVV10": -3.83, "rev-vdW-DF2": -3.44, "optB88-vdW": -3.21, "spread": "0.62 eV (16%)"}, "vibrations": "calculated", "log10_prefactor_per_second_at_250_C": 13.2, "notes_on_the_results": {"doubts": ["By r²SCAN+rVV10 at 250 °C its H could return within a second, so its rate holds only if that H is carried off.", "Its reaction energy is that of a lower form of the product, to which no way was calculated."]}}, "log10_rate_of_the_fastest_reaction_per_site_per_second": {"r²SCAN+rVV10": [5.5, 5.4, 5.4], "rev-vdW-DF2": [5.5, 5.4, 5.4], "optB88-vdW": [5.5, 5.4, 5.4], "spread": [0.0, 0.0, 0.0]}}, "HfO₂": {"cell": "1.19 nm², 105 atoms before the gas, 1×1 k-points and 540 eV", "whole_molecule": {"held_by": "no bond or hydrogen bond, going by distances", "shortest_distances_Å": {"its C to the face's Hf": 2.91}, "bader_charge_of_the_bound_molecule_e": 0.02, "binding_energy_eV": {"r²SCAN+rVV10": -0.95, "rev-vdW-DF2": -0.77, "optB88-vdW": -1.01, "HSE06-D3(BJ)": -1.05, "ωB97M-V": -1.04, "spread": "0.28 eV (29%)"}, "vibrations": "calculated", "desorption": {"log10_prefactor_per_second_at_250_C": 17.0, "log10_rate_constant_per_second": {"r²SCAN+rVV10": [6.9, 8.8, 10.1], "rev-vdW-DF2": [9.0, 10.6, 11.6], "optB88-vdW": [6.2, 8.3, 9.6], "HSE06-D3(BJ)": [5.7, 7.9, 9.3], "ωB97M-V": [5.9, 8.0, 9.4], "spread": [3.3, 2.7, 2.3]}}}, "fastest_reaction_by_r²SCAN+rVV10_at_250_C": {"equation": "O–H* + hexyne → O–(hexyne·H)*", "doubts": ["Some of these results are doubtful; see the notes after them."], "sort": "addition of the face's O–H across its C≡C bond", "lengths_at_its_top_Å": {"O–H, parting": 0.99, "O–H, forming": 1.73, "O–C, forming": 2.08}, "bader_charge_of_the_gas's_atoms_at_its_end_e": 0.55, "barrier_eV": {"r²SCAN+rVV10": 1.72, "rev-vdW-DF2": 1.65, "optB88-vdW": 1.7, "HSE06-D3(BJ)": 1.89, "ωB97M-V": 1.97, "spread": "0.32 eV (19%)"}, "top_eV": {"r²SCAN+rVV10": 0.77, "rev-vdW-DF2": 0.88, "optB88-vdW": 0.69, "HSE06-D3(BJ)": 0.84, "ωB97M-V": 0.93, "spread": "0.24 eV (31%)"}, "reaction_energy_eV": {"r²SCAN+rVV10": -1.93, "rev-vdW-DF2": -1.78, "optB88-vdW": -1.92, "HSE06-D3(BJ)": -2.05, "ωB97M-V": -1.83, "spread": "0.27 eV (14%)"}, "vibrations": "calculated", "log10_prefactor_per_second_at_250_C": 10.8, "notes_on_the_results": {"doubts": ["Its top is that of an earlier step, on the one way that DFT traced back from its path's start, and another way might be lower."]}}, "log10_rate_of_the_fastest_reaction_per_site_per_second": {"r²SCAN+rVV10": [-10.8, -8.9, -7.6], "rev-vdW-DF2": [-12.0, -9.9, -8.5], "optB88-vdW": [-9.8, -8.1, -6.9], "HSE06-D3(BJ)": [-11.8, -9.6, -8.2], "ωB97M-V": [-12.8, -10.4, -8.9], "spread": [3.0, 2.3, 2.0]}}}, "inhibitor_layers": {"Ru(0001)": {"form": "a layer of C₆H₉ from hexyne, held by C–Ru bonds (hexyne → C₆H₉* + ½ H₂)", "molecules_in_the_cell": 5, "molecules_per_nm2": 3.2, "height_Å": 4.8, "bonds_to_the_face": {"C–Ru": {"for_each_molecule": 6.4, "mean_Å": 2.18}}, "share_of_the_face_hidden_from_above": 0.94, "widest_opening_from_above_Å": 0.9, "widest_opening_with_one_missing_Å": 1.8, "energy_of_adding_the_first_eV": {"r²SCAN+rVV10": -3.16, "rev-vdW-DF2": -2.88, "optB88-vdW": -2.71, "spread": "0.45 eV (14%)"}, "loss_by_H₂O": {"equation": "C₆H₉* + H₂O → hexyne + OH*", "doubts": ["Some of these results are doubtful; see the notes after them."], "top_eV": {"rev-vdW-DF2": 0.64, "optB88-vdW": 0.65}, "note": "In r²SCAN+rVV10 its top is crossed far faster than this, and the rate is set by the escape of what leaves.", "reaction_energy_with_the_by_product_adsorbed_eV": {"rev-vdW-DF2": -0.41, "optB88-vdW": -0.51}, "reaction_energy_with_the_by_product_in_the_gas_eV": {"r²SCAN+rVV10": 2.18, "rev-vdW-DF2": 2.01, "optB88-vdW": 1.82, "spread": "0.36 eV (17%)"}, "the_same_with_the_product_settled_to_a_lower_form_which_the_rates_do_not_use_eV": {"r²SCAN+rVV10": 1.91, "rev-vdW-DF2": 1.73, "optB88-vdW": 1.55, "spread": "0.36 eV (19%)"}, "vibrations": "calculated", "notes_on_the_results": {"doubts": ["A stretch of its way has no located saddle, and a higher one may lie there.", "The layer is crowded, in that its weakest molecule gains 1.7 eV less than a lone one in r²SCAN+rVV10. Any one molecule's loss can relieve that, so a fast loss may only thin the layer."]}}}, "HfO₂": {"no_layer": "No layer was built, since by r²SCAN+rVV10 the whole molecule leaves within a second even at 100 °C, and no reaction that was found would leave a lasting product within an hour at 1 kPa and up to 400 °C."}}, "precursor_on_a_full_layer": {"Ru(0001)": {"cell": "1.57 nm², with 175 atoms in the slab and its layer, 2×2 k-points and a cutoff of 540 eV", "not_searched": ["No attack on the inhibitor was searched, since none of the usual sorts suits it and this precursor."], "whole_molecule": {"held_by": "no bond or hydrogen bond, going by distances", "shortest_distances_Å": {"its H to an inhibitor's H": 2.05}, "height_of_its_Hf_above_the_undisturbed_layer's_highest_heavy_atom_Å": 3.1, "bader_charge_of_the_bound_molecule_e": 0.0, "binding_energy_eV": {"r²SCAN+rVV10": -0.73, "rev-vdW-DF2": -0.64, "optB88-vdW": -0.93, "spread": "0.29 eV (40%)"}, "vibrations": "estimated", "desorption": {"log10_prefactor_per_second_at_250_C": 18.8, "log10_rate_constant_per_second": {"r²SCAN+rVV10": [11.3, 12.8, "at once"], "rev-vdW-DF2": [12.4, "at once", "at once"], "optB88-vdW": [8.9, 10.8, 12.1], "spread": [3.5, null, null]}}}, "fastest_reaction_by_r²SCAN+rVV10_at_250_C": {"equation": "Hf(MeCp)₂Me(OMe) → C₁₄H₁₉HfO* + H*, by C–H scission", "doubts": ["Some of these results are doubtful; see the notes after them."], "sort": "scission of one of its C–H bonds", "lengths_at_its_top_Å": {"C–H, parting": 1.85}, "barrier_eV": {"r²SCAN+rVV10": 2.06, "rev-vdW-DF2": 2.22, "optB88-vdW": 2.27, "spread": "0.21 eV (10%)"}, "top_eV": {"r²SCAN+rVV10": 1.33, "rev-vdW-DF2": 1.58, "optB88-vdW": 1.33, "spread": "0.25 eV (19%)"}, "reaction_energy_eV": {"r²SCAN+rVV10": 0.45, "rev-vdW-DF2": 0.67, "optB88-vdW": 0.41, "spread": "0.26 eV (58%)"}, "vibrations": "estimated", "log10_prefactor_per_second_at_250_C": 10.3, "notes_on_the_results": {"doubts": ["By r²SCAN+rVV10 at 250 °C its H could return within a second, so its rate holds only if that H is carried off.", "Its product has a HfC₁₄H₁₉O with no bond to the face or the layer. Whether that would stay wasn't calculated."]}}, "log10_rate_of_the_fastest_reaction_per_site_per_second": {"r²SCAN+rVV10": [-19.3, -16.5, -14.6], "rev-vdW-DF2": [-22.3, -18.9, -16.6], "optB88-vdW": [-19.4, -16.6, -14.6], "spread": [3.0, 2.4, 2.0]}, "other_reactions": [{"equation": "Hf(MeCp)₂Me(OMe) → Hf(MeCp)₂(OMe)* + Me*", "doubts": ["Some of these results are doubtful; see the notes after them."], "r²SCAN+rVV10": {"top_eV": 1.69, "reaction_energy_eV": 0.25}, "notes_on_the_results": {"doubts": ["Its saddle wasn't followed down to the reactants and the products.", "Its product has a HfC₁₃H₁₇O with no bond to the face or the layer. Whether that would stay wasn't calculated."]}}]}}, "precursor_on_a_layer_with_one_molecule_missing": {"Ru(0001)": {"cell": "1.57 nm², with 160 atoms in the slab and its layer, 2×2 k-points and a cutoff of 540 eV", "not_searched": ["No attack on the inhibitor was searched, since none of the usual sorts suits it and this precursor."], "whole_molecule": {"held_by": "no bond or hydrogen bond, going by distances", "shortest_distances_Å": {"its H to the face's Ru": 2.81}, "height_of_its_Hf_above_the_undisturbed_layer's_highest_heavy_atom_Å": 2.2, "bader_charge_of_the_bound_molecule_e": -0.03, "binding_energy_eV": {"r²SCAN+rVV10": -0.7, "rev-vdW-DF2": -0.51, "optB88-vdW": -0.81, "spread": "0.30 eV (43%)"}, "vibrations": "estimated", "desorption": {"log10_rate_constant_per_second": {"r²SCAN+rVV10": [11.8, "at once", "at once"], "rev-vdW-DF2": ["at once", "at once", "at once"], "optB88-vdW": [10.5, 12.1, "at once"]}}}, "fastest_reaction_by_r²SCAN+rVV10_at_250_C": {"equation": "Hf(MeCp)₂Me(OMe) → C₁₄H₁₉HfO* + H*, by C–H scission", "doubts": ["Some of these results are doubtful; see the notes after them."], "sort": "scission of one of its C–H bonds", "lengths_at_its_top_Å": {"C–H, parting": 1.65}, "barrier_eV": {"r²SCAN+rVV10": 0.92, "rev-vdW-DF2": 1.02, "optB88-vdW": 1.1, "spread": "0.18 eV (20%)"}, "top_eV": {"r²SCAN+rVV10": 0.23, "rev-vdW-DF2": 0.5, "optB88-vdW": 0.29, "spread": "0.27 eV (117%)"}, "reaction_energy_eV": {"r²SCAN+rVV10": -0.44, "rev-vdW-DF2": -0.07, "optB88-vdW": -0.25, "spread": "0.37 eV (84%)"}, "vibrations": "estimated", "log10_prefactor_per_second_at_250_C": 10.5, "notes_on_the_results": {"doubts": ["By r²SCAN+rVV10 at 250 °C its H could return within a second, so its rate holds only if that H is carried off."]}}, "log10_rate_of_the_fastest_reaction_per_site_per_second": {"r²SCAN+rVV10": [-6.0, -5.8, -5.5], "rev-vdW-DF2": [-9.3, -8.4, -7.8], "optB88-vdW": [-6.8, -6.4, -6.1], "spread": [3.3, 2.6, 2.3]}, "other_reactions": [{"equation": "Hf(MeCp)₂Me(OMe) → Hf(MeCp)₂(OMe)* + Me*", "doubts": ["Some of these results are doubtful; see the notes after them."], "r²SCAN+rVV10": {"top_eV": 0.96, "reaction_energy_eV": 0.06}, "notes_on_the_results": {"doubts": ["At 250 °C its product mostly falls back.", "Its saddle wasn't followed down to the reactants and the products.", "Its product has a HfC₁₃H₁₇O with no bond to the face or the layer. Whether that would stay wasn't calculated."]}}]}}, "comparison": {"about": "These are calculated steps on ideal slabs, and no forecast of whether or where a film grows, even where the methods agree. A rule that we built on such steps called 22 of 50 published cases of selective deposition rightly (44%), where always saying “no selectivity” gets 25. What follows comes from the same states as the rates above. The precursor's uptake is how often an empty site gains it for at least a second. Where the bound molecule stays that long, every collision is assumed to count, less any that a calculated saddle before that state turns back. Otherwise it's the collisions times the chance of its likeliest reaction that leaves its central atom there. It has a range where a product can fall back or carry that atom off, or where the whole molecule, if it ignored its neighbours, would fill most sites but leaves within a second, as the further step that uses that state up takes a second or no time. Where r²SCAN+rVV10 has a by-product leave within that second, its calculated exit is the further step, and gives no range. By our own criterion the inhibitor stays where a lone molecule takes the layer's form within 100 s at 100 Pa, and then can't return to the gas within a second. A form that loses an H to a metal, or an acidic one to a bare metallic nitride's N or a metal's adsorbed O (whose hop to the metal is assumed), stays instead unless it's over 0.2 eV uphill in free energy, with that H adsorbed or gone as H₂ at 0.1 Pa, and always where we lack the H's energy. The layer is then taken to be complete, unless heat removes one of its molecules, or takes one over the top of a scission on a metal (other than a β hydrogen's), within a second, which may only thin it, and the precursor then has no rate. Nor has it where a form that wouldn't last crosses such a top, or loses one of two fragments other than H, sooner than it returns to the gas. Otherwise, where no form stays the surface is taken to be clean, though a few molecules may still break there, and where only another form does, whose layer wasn't calculated, the precursor has no rate. A layer is full by our own cut-off on what a further molecule gains, and a missing molecule's site is as it was before the inhibitor came. Further bonds, cross-links and reactions of a molecule's leftover ligands are left out, and only a few sorts of loss were searched. A form that has given off a by-product is assumed not to return, though on a hydroxylated oxide it might, by taking a neighbouring OH's proton.", "the_inhibitor's_fate": {"Ru(0001)": {"note": "These leave out its decomposition, which has no calculated rate.", "r²SCAN+rVV10": ["stays unless it decomposes", "stays unless it decomposes", "stays unless it decomposes"], "rev-vdW-DF2": ["stays unless it decomposes", "stays unless it decomposes", "stays unless it decomposes"], "optB88-vdW": ["stays unless it decomposes", "stays unless it decomposes", "stays unless it decomposes"]}, "HfO₂": {"r²SCAN+rVV10": ["reacts too slowly to stay", "reacts too slowly to stay", "reacts too slowly to stay"], "rev-vdW-DF2": ["reacts too slowly to stay", "reacts too slowly to stay", "reacts too slowly to stay"], "optB88-vdW": ["reacts too slowly to stay", "reacts too slowly to stay", "reacts too slowly to stay"], "HSE06-D3(BJ)": ["reacts too slowly to stay", "reacts too slowly to stay", "reacts too slowly to stay"], "ωB97M-V": ["reacts too slowly to stay", "reacts too slowly to stay", "reacts too slowly to stay"]}}, "log10_of_the_precursor's_uptake_on_Ru(0001)_over_that_on_HfO₂": {"without the inhibitor": {"r²SCAN+rVV10": ["0.0 to 1.3", 2.6, 3.3], "rev-vdW-DF2": [3.9, 4.4, 4.9], "optB88-vdW": ["0.0 to 1.1", "0.0 to 2.1", 2.8], "spread": [3.9, 4.4, 2.1]}}, "at_250_C": {"the inhibitor": "By r²SCAN+rVV10, on Ru(0001) the inhibitor stays unless it decomposes, and on HfO₂ it reacts too slowly to stay. On Ru(0001) one more molecule would still lower the free energy, by about 0.1 eV, so a real layer may be denser, and may block better. On Ru(0001) no rate is given for the layer's loss by heat.", "without the inhibitor": "By r²SCAN+rVV10, on Ru(0001) the precursor binds by 2.5 eV and stays, and is assumed to be taken up at every collision, which is an upper limit, as any barrier on its way in is left out. On Ru(0001) its bound state already has a bond far longer than in the gas, and so is partly reacted. On HfO₂ the precursor is taken up by reacting (O–H* + Hf(MeCp)₂Me(OMe) → O–Hf(MeCp)₂Me* + MeOH), at about 10^1 s⁻¹. On HfO₂ that reaction may have an easier way than the one that is given, so the rate may be too low. Its calculated uptake is at least tenfold faster on Ru(0001) by r²SCAN+rVV10 and rev-vdW-DF2, but left undecided between the two by optB88-vdW. It's over 1 s⁻¹ on both by r²SCAN+rVV10 and optB88-vdW."}}, "run_times": {"about": "Measured hours of all the calculations that this pair draws on, most of which other records share. A card is a GPU.", "programs": ["dft", "dft", "PET-MAD-S 1.6.0", "dft-python", "simple-dftd3 1.7"], "r²SCAN+rVV10": {"core_hours": 1754.08}, "rev-vdW-DF2": {"core_hours": 188.22}, "optB88-vdW": {"core_hours": 193.6}, "HSE06-D3(BJ)": {"core_hours": 12.02, "card_hours": 0.11}, "ωB97M-V": {"core_hours": 25.88, "card_hours": 0.29}, "searches, and other runs": {"core_hours": 532.04, "card_hours": 0.25}}}